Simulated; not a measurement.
{"formula": "CaTi2O5", "space_group": "Pmmn", "property": "lattice thermal conductivity", "of": {"temperature_K": 300}, "method": {"name": "the phonons' Boltzmann equation with three-phonon, four-phonon and isotope scattering, and wave-like tunnelling between branches, on forces from r²SCAN", "program": "The DFT code, phono3py 4.13 and FourPhonon 1.3, with our own scripts for the force constants", "known_error": "In our test of r²SCAN near 300 K on 44 crystals that are bonded in three dimensions, it lay typically 13% above single crystals' measured values and 50% above polycrystals', and one in ten was off by a factor of 2."}, "notes": ["The crystal is taken as perfectly ordered, and any mixing of its elements on one kind of site, as in a solid solution, would usually lower the conductivity, and greatly if their masses differ widely.", "The conductivity is a mean over directions, for the perfect lattice as it is at 0 K, whether or not that survives to this temperature.", "The force constants were fitted to the forces in 86 randomly displaced supercells, with Born charges found by perturbation theory with r²SCAN.", "The strongest bonds set the cubic forces' share, which says little of a loosely held atom.", "The carriers' medians are weighted by the heat that each mode carries, and that of the free path needn't be the product of the other two. These medians follow whichever modes still carry the heat, so more scattering can raise them.", "Branches are counted from the lowest at each wavevector.", "The phonons' mesh has 585 wavevectors, and a listed mode's share of the heat is that of all its equivalent wavevectors together. The modes nearest Γ also stand for the longer waves that the mesh misses, so their shares, and those of the lowest frequencies, depend on the mesh.", "Tunnelling between branches is in the conductivity, and is left out of the shares of the heat and of the medians.", "The grains' walls are taken to scatter every phonon. The values by axis within one grain have the bulk crystal's tunnelling.", "An element's sites are numbered in the order in which the structure lists them.", "Wavevectors q are in the reciprocal axes of the conventional cell.", "The remaining notes are on the crystal's structure and ground state.", "In a wide-gap oxide of Ti, V, Nb, Ta, Mo or W, the gap in r²SCAN is typically 0 to 15% below the measured edge of absorption, by our tests."], "values": {"conductivity_W_per_m_K": 6.0, "conductivity_by_axis_W_per_m_K": {"a": 8.7, "b": 4.9, "c": 4.4}, "isotopically_pure_conductivity_W_per_m_K": 6.0, "conductivity_in_100_nm_grains_W_per_m_K": 4.9, "conductivity_by_axis_within_one_100_nm_grain_W_per_m_K": {"a": 7.2, "b": 4.2, "c": 3.4}, "frequency_below_which_heat_is_carried_in_100_nm_grains_cm-1": {"50%": 119, "90%": 455}, "percent_of_heat_by_the_lowest_three_branches_in_100_nm_grains": 44, "lattice_thermal_diffusivity_mm2_per_s": 2.5, "isochoric_heat_capacity_MJ_per_m3_K": 2.4, "heat_carriers": {"median_free_path_nm": 12, "median_speed_km_per_s": 3.1, "median_lifetime_ps": 3.6, "percent_of_heat_capacity_that_carries_half_the_heat": 3.0}, "frequency_below_which_heat_is_carried_cm-1": {"50%": 104, "90%": 400}, "percent_of_heat_by_frequency_cm-1": {"0 to 100": 48, "100 to 200": 29, "200 to 300": 7, "300 to 400": 7, "400 to 500": 3, "500 to 600": 2, "over 600": 5}, "percent_of_heat_by_branch": {"1": 20, "2": 18, "3": 14, "4": 7, "5": 7, "6": 3, "7 to 48": 31}, "modes_that_carry_the_most_heat": [{"branch": 3, "at": "q = (1/13, 0, 0)", "equivalent_wavevectors": 2, "frequency_cm-1": 52, "speed_km_per_s": 7.0, "lifetime_ps": 17, "percent_of_heat": 2.0}, {"branch": 2, "at": "q = (1/13, 1/5, 0)", "equivalent_wavevectors": 4, "frequency_cm-1": 33, "speed_km_per_s": 4.1, "lifetime_ps": 27, "percent_of_heat": 1.7}, {"branch": 1, "at": "q = (0, 1/5, 1/9)", "equivalent_wavevectors": 4, "frequency_cm-1": 31, "speed_km_per_s": 3.2, "lifetime_ps": 37, "percent_of_heat": 1.6}, {"branch": 1, "at": "q = (1/13, 0, 1/9)", "equivalent_wavevectors": 4, "frequency_cm-1": 30, "speed_km_per_s": 3.1, "lifetime_ps": 39, "percent_of_heat": 1.5}, {"branch": 3, "at": "q = (0, 0, 1/9)", "equivalent_wavevectors": 2, "frequency_cm-1": 34, "speed_km_per_s": 4.7, "lifetime_ps": 25, "percent_of_heat": 1.5}, {"branch": 2, "at": "q = (0, 1/5, 0)", "equivalent_wavevectors": 2, "frequency_cm-1": 30, "speed_km_per_s": 5.1, "lifetime_ps": 30, "percent_of_heat": 1.4}, {"branch": 2, "at": "q = (1/13, 1/5, 1/9)", "equivalent_wavevectors": 8, "frequency_cm-1": 46, "speed_km_per_s": 3.9, "lifetime_ps": 11, "percent_of_heat": 1.2}, {"branch": 2, "at": "q = (1/13, 0, 0)", "equivalent_wavevectors": 2, "frequency_cm-1": 38, "speed_km_per_s": 5.2, "lifetime_ps": 18, "percent_of_heat": 1.2}], "heat_capacity_weighted_anharmonic_linewidth_percent_of_frequency": 1.8, "cubic_forces_at_classical_thermal_displacements_percent_of_harmonic": 15, "four_phonon_percent_of_heat_carrying_phonons_scattering": 7, "tunnelling_percent_of_conductivity": 7}, "structure": {"origin_choice": 2, "cell": {"a": 3.607, "b": 11.599, "c": 4.902}, "sites": [["Ca", "2a", 0.25, 0.25, 0.1376], ["Ti", "4e", 0.25, 0.5982, 0.394], ["O", "2b", 0.25, 0.75, 0.54], ["O", "4e", 0.25, 0.0757, 0.4676], ["O", "4e", 0.25, 0.6271, 0.0525]], "relaxed_in": "r²SCAN", "starting_structure": "a calculated one from the Materials Project"}, "ground_state": {"method": "r²SCAN", "program": "dft", "energy_above_hull_meV_per_atom": 24, "magnetic_order": "none"}, "notes_on_the_results": {"notes": ["The conductivity would be 8% higher without four-phonon scattering, and 2% lower in the relaxation-time approximation.", "Our own correction for the longest sound waves, which phono3py's mesh samples poorly, gives 8% of the conductivity.", "Tunnelling isn't calculated again for the mean values without four-phonon scattering, with one isotope of each element and in grains, but is held at 0.41 W/(m K).", "By the fitted force constants, the lowest optical mode at Γ is 81 cm⁻¹, moving the atoms mostly along c, with 38% of its kinetic energy on Ti, 34% on O (15% on O3 and 11% on O1) and 28% on Ca; and the lowest mode of the waves that double the cell, at q = (0, 1/2, 0), is 38 cm⁻¹, moving the atoms mostly along c, with 43% of its kinetic energy on Ti, 37% on O (17% on O3 and 13% on O2) and 20% on Ca. Under 40 cm⁻¹ the fit can be off by tens of cm⁻¹, and can hide a weak instability.", "A separate calculation of its harmonic spectrum, by frozen waves, found no imaginary mode at its own wavevectors.", "The remaining notes are on the crystal's structure and ground state.", "The crystal lies 24 meV per atom above another structure of this formula, one built by analogy with a form of CaGe₂O₅, in space group Pbam."]}, "run_times": {"this_property": ["Drawing of randomly displaced supercells: 1 s on 4 vCPUs (AMD EPYC).", "r²SCAN single point, 52 runs: from 10 s (80 atoms, 4 k-points) to 26 s (80 atoms, 2×2×2 k-mesh) on 16 vCPUs (AMD EPYC), summing to 12 min.", "r²SCAN single point, 38 runs: from 11 s (48 atoms, 4 k-points) to 26 s (64 atoms, 4 k-points) on 4 vCPUs (AMD EPYC), summing to 12 min.", "r²SCAN DFPT permittivity and Born charges with their ground state (16 atoms, 48 k-points, further k-points of its own for the field's response): 12 s on 16 vCPUs (AMD EPYC).", "phono3py and FourPhonon, phonon Boltzmann transport with three-phonon scattering and randomly sampled four-phonon processes, after a fit of force constants to given forces (16 atoms, 585 three-phonon q-points): 5.6 min on 16 vCPUs (AMD EPYC).", "Together these used 5.7 vCPU-hours."]}}